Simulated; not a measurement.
{"material": "amorphous SiO₂/largely crystalline HfO₂ with an oxide layer of 75% Li and 25% Al", "family": "dipole layers between amorphous silica and largely crystalline hafnia", "design": {"dopant": "Al", "codopant": "Li", "share": 75}, "added_cations_1e14_per_cm2": {"Al": 1.81, "Li": 5.44}, "method": "Learned potentials made this structure. NEP89 quenched the two films, and PET-MAD relaxed them, and then, with every mass set to 25 u, melted the middle of the stack at 5000 K, held it at 3200 K for 4.5 ps, cooled it to 1400 K in 9 ps and then to 100 K, and relaxed it. r²SCAN at 500 eV (PAW, Γ point, dipole correction) then relaxed it for up to 12 steps, towards 0.12 eV/Å. Atoms tagged 0 stayed where the potentials put them, and those tagged 2 moved as one body. The undoped stacks' and crystalline oxides' values were calculated beforehand in the DFT code, with the same PAW files. A threshold shift is the vacuum step of a blank, which is the same stack with a layer of HfO₂, less this stack's.", "check_against_measurements": "This method missed its check: for six elements, differences between mean shifts were 0.32 V off, where 0.25 was allowed and predicting no change gives 0.44. That supports a large change's direction, and not its size. The other quantities are unchecked. Measured with Al alone, in other stacks: +40 mV for each 10¹⁴/cm² (Suarez-Segovia et al., IEEE Electron Device Letters), and +0.12 V for 0.56 nm of its oxide (Zheng et al., IEEE Transactions on Electron Devices, 2022). No measured shift was compared for Li.", "limits": "There is no silicon channel, gate metal or fixed charge, and the layer was put at the interface by hand. The potentials have no explicit long-range electrostatics. PET-MAD's energies favour large dipoles more than r²SCAN's do, so it probably exaggerates differences between layers. The slab's free faces can set its gap. The melt's height is fixed by an assumed volume for each oxide, which the added thickness mostly repeats.", "note": "This is one small glass. Its step scatters from glass to glass by 0.6 to 1.2 V, depending on the layer, so only the mean of many is a prediction. A state's shares are as the DFT code divides it among the atoms, and another division would give other shares.", "zero_of_the_shifts": "The blank only adds HfO₂ to HfO₂, which should shift nothing, yet its vacuum step lies 0.26 ± 0.05 V from that of the stack with no layer, for an unknown cause. So the zero of these shifts is unsure by about that much, and those from the blank were mostly more negative than the measured ones.", "threshold_shift_of_all_cells_V": {"mean": -0.633, "standard_error": 0.081, "cells": 126, "mean_from_the_stack_with_no_layer": -0.372}, "r2SCAN": {"vacuum_step_hafnia_less_silica_eV": -1.581, "slab_gap_eV": 4.002, "highest_filled_state_shares": {"O": 0.95, "Si": 0.0, "Hf": 0.04, "Li": 0.01, "Al": 0.0}, "lowest_empty_state_shares": {"O": 0.42, "Si": 0.0, "Hf": 0.58, "Li": 0.0, "Al": 0.0}, "threshold_shift_V": -0.363, "largest_force_left_eV_per_angstrom": 0.068, "dopants": {"Al": {"effective_coordination_number": 4.48, "oxygen_bond_angstrom": 1.792, "share_of_its_oxygens_on_Si": 0.67, "share_of_its_oxygens_on_Hf": 0.44}, "Li": {"effective_coordination_number": 3.15, "oxygen_bond_angstrom": 1.978, "share_of_its_oxygens_on_Si": 0.63, "share_of_its_oxygens_on_Hf": 0.58}}, "Si_O_Si_bridges": 42, "oxygens_on_one_Si": 12, "O_O_bonds": 0}, "structure_from_the_learned_potentials": {"cell_angstrom": [10.5, 10.5, 28.0], "elements": "O O O O O Si Si O Si Si Si Si O O O O O O Si O O O Si O Si Si O Si Si O O O O O O Si O O O O Si O O O O Si Si Si O O O Si Si Si O O O O O O O Si O O O Si O O Si Si O O Hf Hf O Hf Hf O Hf O O O O O Hf O O O O Hf O O Hf Hf Hf Hf Hf O Hf O O Hf Hf O O O O O O O O Hf O O Hf O Hf O O O O O Hf O O Hf O O O O O Hf O O O O Hf O Hf O O O Hf O Li O Li Li Li Li O O O Li O Al Al O", "tags": "11100010101011010011110001001100010111001110101101010011110111000111000021212112221112111112212111112221211122222222222121111112212221112112122211111111111111", "positions_angstrom": [[6.728, 9.161, 12.233], [1.409, 7.722, 10.098], [0.118, 7.224, 13.421], [3.056, 2.138, 5.501], [9.836, 2.84, 7.794], [6.588, 8.017, 8.75], [1.577, 7.634, 14.021], [6.633, 6.939, 7.546], [2.852, 8.224, 9.567], [5.746, 5.693, 7.058], [9.519, 6.305, 12.636], [9.728, 3.36, 6.239], [9.943, 9.487, 10.347], [3.202, 3.008, 11.068], [7.892, 8.933, 8.596], [4.689, 1.121, 12.055], [4.562, 0.267, 6.668], [6.863, 2.815, 7.734], [6.72, 7.626, 11.862], [0.7, 3.223, 12.071], [9.995, 6.179, 11.084], [6.634, 7.354, 10.237], [1.737, 2.535, 6.334], [1.404, 1.349, 7.411], [3.181, 6.99, 6.914], [0.855, 6.197, 10.216], [0.522, 5.616, 8.743], [4.098, 9.515, 7.535], [0.295, 0.18, 11.097], [4.279, 9.352, 13.213], [2.936, 9.624, 8.686], [5.341, 8.984, 8.424], [10.031, 4.957, 6.364], [8.609, 2.895, 11.816], [1.696, 6.51, 6.513], [9.817, 3.282, 12.917], [3.841, 8.326, 10.817], [2.719, 7.238, 12.946], [3.284, 7.019, 8.548], [5.412, 4.876, 8.42], [4.746, 2.605, 11.457], [0.566, 1.344, 9.947], [5.47, 3.648, 12.456], [1.871, 3.975, 7.103], [9.49, 4.823, 13.311], [6.883, 3.196, 6.139], [2.762, 3.106, 14.687], [2.136, 3.918, 11.862], [3.531, 8.483, 6.412], [1.79, 3.828, 15.759], [0.426, 2.668, 5.379], [4.027, 8.028, 12.396], [5.512, 3.273, 8.534], [0.095, 1.511, 8.366], [8.728, 6.59, 15.44], [1.98, 6.943, 15.436], [1.946, 5.277, 11.002], [2.777, 4.179, 13.357], [6.562, 4.777, 6.009], [7.098, 1.166, 12.91], [7.881, 0.616, 10.344], [8.72, 10.047, 9.41], [9.449, 0.382, 8.268], [4.343, 6.039, 6.334], [8.344, 2.953, 5.531], [8.202, 1.267, 11.808], [5.616, 2.775, 10.058], [7.974, 6.8, 12.508], [0.892, 5.282, 7.204], [4.426, 1.811, 6.292], [4.299, 2.592, 7.715], [5.72, 2.302, 5.444], [7.276, 1.864, 22.191], [0.328, 0.429, 18.327], [2.023, 0.72, 22.611], [2.082, 8.98, 16.764], [3.776, 1.87, 22.191], [5.432, 7.246, 18.475], [8.941, 8.427, 16.024], [2.02, 5.974, 22.619], [0.273, 3.123, 20.612], [9.023, 8.413, 22.56], [2.189, 7.318, 18.134], [9.886, 2.269, 14.17], [5.62, 0.11, 16.601], [5.528, 0.72, 22.614], [5.567, 0.527, 14.747], [0.85, 0.24, 16.398], [1.558, 2.002, 18.424], [0.313, 3.543, 18.273], [7.534, 1.084, 16.864], [0.271, 5.649, 20.804], [3.771, 7.124, 22.188], [0.485, 0.432, 14.198], [9.024, 9.781, 21.082], [5.102, 3.759, 17.085], [7.022, 8.294, 18.524], [5.183, 1.87, 17.767], [8.615, 5.209, 16.895], [8.628, 7.091, 18.096], [9.021, 5.972, 22.621], [0.273, 1.866, 22.192], [5.525, 9.785, 21.086], [3.908, 9.582, 16.746], [5.523, 5.976, 22.618], [1.862, 9.828, 18.886], [1.636, 9.155, 14.589], [1.881, 4.865, 19.045], [7.276, 0.398, 20.793], [5.523, 3.162, 22.566], [9.024, 3.158, 22.574], [2.022, 9.787, 21.082], [2.02, 8.415, 22.554], [0.272, 8.375, 20.601], [7.274, 7.121, 22.191], [0.272, 0.402, 20.796], [9.023, 4.531, 21.099], [7.283, 3.121, 20.612], [5.52, 8.416, 22.56], [5.154, 4.588, 18.958], [3.774, 8.376, 20.602], [0.376, 5.593, 17.131], [0.223, 6.815, 18.693], [0.043, 8.425, 17.322], [2.234, 1.655, 14.214], [7.575, 1.256, 18.756], [7.064, 8.947, 16.597], [7.278, 8.37, 20.604], [3.772, 5.648, 20.805], [6.052, 10.075, 18.863], [3.777, 0.402, 20.798], [5.523, 4.536, 21.096], [2.025, 3.161, 22.566], [9.426, 1.972, 18.753], [6.849, 4.381, 16.561], [9.563, 3.507, 16.667], [0.272, 7.123, 22.188], [8.829, 10.007, 18.952], [3.819, 6.211, 18.737], [9.022, 0.715, 22.612], [9.436, 9.762, 14.701], [7.275, 5.648, 20.804], [2.02, 4.534, 21.095], [3.775, 3.124, 20.609], [7.076, 4.031, 11.629], [1.419, 10.375, 12.189], [8.742, 2.103, 15.761], [3.119, 0.388, 12.845], [5.71, 2.35, 13.997], [4.601, 5.124, 13.145], [5.307, 6.955, 12.486], [9.669, 0.65, 12.224], [9.324, 4.861, 18.986], [3.459, 1.73, 19.043], [3.676, 5.323, 16.934], [5.74, 10.45, 13.04], [1.984, 5.453, 16.354], [4.302, 3.167, 15.238]]}, "structure_after_r2SCAN": {"cell_angstrom": [10.5, 10.5, 28.0], "elements": "O O O O O Si Si O Si Si Si Si O O O O O O Si O O O Si O Si Si O Si Si O O O O O O Si O O O O Si O O O O Si Si Si O O O Si Si Si O O O O O O O Si O O O Si O O Si Si O O Hf Hf O Hf Hf O Hf O O O O O Hf O O O O Hf O O Hf Hf Hf Hf Hf O Hf O O Hf Hf O O O O O O O O Hf O O Hf O Hf O O O O O Hf O O Hf O O O O O Hf O O O O Hf O Hf O O O Hf O Li O Li Li Li Li O O O Li O Al Al O", "tags": "11100010101011010011110001001100010111001110101101010011110111000111000021212112221112111112212111112221211122222222222121111112212221112112122211111111111111", "positions_angstrom": [[6.489, 9.323, 12.103], [1.284, 7.846, 9.948], [-0.072, 7.468, 13.297], [3.056, 2.138, 5.501], [9.836, 2.84, 7.794], [6.588, 8.017, 8.75], [1.333, 7.906, 13.984], [6.633, 6.939, 7.546], [2.793, 8.235, 9.533], [5.746, 5.693, 7.058], [9.352, 6.527, 12.521], [9.728, 3.36, 6.239], [9.808, 9.568, 10.417], [3.028, 3.229, 10.949], [7.892, 8.933, 8.596], [4.395, 1.253, 11.957], [4.562, 0.267, 6.668], [6.863, 2.815, 7.734], [6.532, 7.768, 11.832], [0.502, 3.395, 11.938], [9.816, 6.39, 10.962], [6.516, 7.371, 10.232], [1.737, 2.535, 6.334], [1.404, 1.349, 7.411], [3.181, 6.99, 6.914], [0.715, 6.345, 10.164], [0.522, 5.616, 8.743], [4.098, 9.515, 7.535], [0.162, 0.285, 11.104], [4.11, 9.509, 13.189], [2.936, 9.624, 8.686], [5.341, 8.984, 8.424], [10.031, 4.957, 6.364], [8.41, 3.084, 11.657], [1.696, 6.51, 6.513], [9.605, 3.493, 12.768], [3.699, 8.346, 10.832], [2.544, 7.431, 13.021], [3.284, 7.019, 8.548], [5.412, 4.876, 8.42], [4.526, 2.741, 11.404], [0.54, 1.388, 9.939], [5.224, 3.781, 12.426], [1.871, 3.975, 7.103], [9.332, 5.038, 13.175], [6.883, 3.196, 6.139], [2.417, 3.328, 14.631], [1.948, 4.09, 11.783], [3.531, 8.483, 6.412], [1.388, 4.1, 15.607], [0.426, 2.668, 5.379], [3.864, 8.157, 12.424], [5.512, 3.273, 8.534], [0.095, 1.511, 8.366], [8.355, 6.921, 15.284], [1.601, 7.242, 15.433], [1.793, 5.512, 11.04], [2.555, 4.338, 13.283], [6.562, 4.777, 6.009], [6.877, 1.339, 12.714], [7.775, 0.728, 10.217], [8.65, 10.1, 9.396], [9.449, 0.382, 8.268], [4.343, 6.039, 6.334], [8.344, 2.953, 5.531], [8.027, 1.446, 11.665], [5.546, 2.859, 10.086], [7.825, 7.036, 12.472], [0.892, 5.282, 7.204], [4.426, 1.811, 6.292], [4.299, 2.592, 7.715], [5.72, 2.302, 5.444], [6.766, 2.234, 22.043], [-0.207, 0.744, 18.186], [1.513, 1.091, 22.463], [1.668, 9.322, 16.716], [3.265, 2.241, 22.043], [4.941, 7.619, 18.323], [8.504, 8.746, 15.888], [1.51, 6.344, 22.471], [-0.238, 3.494, 20.464], [8.513, 8.784, 22.412], [1.724, 7.678, 18.086], [9.604, 2.514, 14.046], [5.246, 0.418, 16.432], [5.018, 1.091, 22.466], [5.284, 0.799, 14.575], [0.393, 0.555, 16.278], [1.044, 2.322, 18.292], [-0.201, 3.856, 18.168], [7.182, 1.34, 16.7], [-0.24, 6.02, 20.656], [3.26, 7.494, 22.041], [0.17, 0.664, 14.12], [8.513, 10.152, 20.934], [4.705, 4.116, 17.01], [6.561, 8.634, 18.38], [4.989, 2.249, 17.734], [8.177, 5.551, 16.732], [8.16, 7.433, 17.921], [8.51, 6.342, 22.474], [-0.238, 2.237, 22.044], [5.014, 10.156, 20.938], [3.465, 10.024, 16.656], [5.012, 6.347, 22.47], [1.364, 10.192, 18.76], [1.359, 9.432, 14.547], [1.374, 5.2, 18.906], [6.765, 0.769, 20.646], [5.012, 3.533, 22.418], [8.514, 3.529, 22.426], [1.512, 10.158, 20.934], [1.51, 8.786, 22.406], [-0.238, 8.746, 20.454], [6.763, 7.492, 22.043], [-0.238, 0.773, 20.648], [8.512, 4.902, 20.951], [6.772, 3.492, 20.465], [5.009, 8.787, 22.412], [4.713, 4.963, 18.854], [3.264, 8.746, 20.454], [-0.072, 5.909, 16.998], [-0.251, 7.148, 18.551], [-0.403, 8.764, 17.196], [1.935, 1.866, 14.172], [7.032, 1.62, 18.587], [6.588, 9.246, 16.432], [6.768, 8.741, 20.456], [3.262, 6.019, 20.658], [5.587, 10.406, 18.7], [3.266, 0.772, 20.65], [5.013, 4.907, 20.948], [1.515, 3.532, 22.418], [8.912, 2.306, 18.632], [6.381, 4.798, 16.393], [9.089, 3.833, 16.521], [-0.239, 7.494, 22.04], [8.329, 10.311, 18.821], [3.352, 6.561, 18.605], [8.512, 1.086, 22.464], [9.094, 9.991, 14.539], [6.765, 6.018, 20.657], [1.51, 4.905, 20.947], [3.265, 3.494, 20.461], [6.778, 4.085, 11.422], [1.23, 10.498, 12.234], [8.383, 2.386, 15.592], [2.903, 0.525, 12.972], [5.394, 2.596, 13.972], [4.393, 5.275, 13.127], [5.152, 7.093, 12.521], [9.497, 0.872, 12.132], [8.82, 5.215, 18.834], [2.907, 2.027, 18.928], [3.216, 5.609, 16.84], [5.521, 10.643, 12.894], [1.534, 5.704, 16.241], [3.933, 3.366, 15.244]]}, "run_times": ["melt and quench of 2 cells with the learned potential PET-MAD, 64 runs (158 atoms): 1,994 to 8,509 s each on 4 vCPUs (AMD EPYC, Intel Xeon).", "r²SCAN relaxation, 126 runs (158 atoms): 89 to 1,089 s each on 16 vCPUs (AMD EPYC, Intel Xeon).", "HSE06 single point, 4 runs (158 atoms): 384 to 628 s each on 16 vCPUs (AMD EPYC, Intel Xeon)."]}